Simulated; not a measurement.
{"fragment": "SiH2Cl2", "formula": "SiH2Cl2", "face": "NiSi(111)", "about": "Part of a network of reactions for the thermal atomic layer deposition of NiSi on itself. The slab was cut from the crystal at rev-vdW-DF2's lattice (a = 5.156, b = 3.364, c = 5.600 Å), and is 8.2 Å thick, with its lowest 57% of atoms held and Ni and Si outermost. In rev-vdW-DF2 it had the lowest surface energy, by only 1 to 3%, of 39 endings of 9 low-index faces that aren't polar, each in its smallest cell, at chemical potentials midway between those of the film's equilibria with its two neighbouring solids. In rev-vdW-DF2's tests of this slab with Cl, CO and an adatom, a finer k-mesh than the energies' moved an energy of adsorption by up to 0.01 eV (0.8%), a wider cell (where the site was the same) by 0.009 eV (0.7%), and more held layers by 0.03 eV (2.3%), where the percentages are of those energies' mean size.", "method": "Plane-wave PAW DFT. rev-vdW-DF2 made the structures and vibrations, from starts that learned potentials proposed, and r²SCAN+rVV10, optB88-vdW and RPBE are single points on those structures. optB88-vdW is close kin to rev-vdW-DF2, so their agreement shows little, and RPBE has no dispersion, so it binds large fragments too weakly. A star marks what is adsorbed. Each fragment is alone in its cell on a clean face, where a film that grows is crowded and rough. Energies are electronic, with no zero-point energy unless they say so. The slab is Ni42Si48, with its lowest 51 atoms held, in a cell of 1.16 nm² by 27.5 Å, with a dipole correction. Its k-mesh is 2×2 shifted for structures and 3×3 shifted for energies, which are extrapolated from a Gaussian smearing of 0.2 eV. Each energy had a search for lower electronic states. rev-vdW-DF2's also tested for a magnet, and the other methods have spin only where it found one. Free molecules and solids were relaxed in rev-vdW-DF2 too, in cells and meshes of their own, and each method has one cutoff for them and the slab. Atoms count as bonded within 1.22 times the sum of their covalent radii plus 0.1 Å, and hollows of different stacking aren't told apart. Wavenumbers are with the slab held still, so by the reduced mass the stretch of a bond to one of its atoms is too low, by up to about half where that atom is much the lighter.", "search": "The learned potential PET-MAD relaxed 112 starts, which were made by bringing the free molecule down onto the face, so a form that lies behind a barrier isn't among them. It then tried 64 changes to the lowest. Another learned potential relaxed 144 more starts. DFT relaxed 5 of the proposed structures.", "known_errors": ["Against 9 binding energies of H, O and small molecules on Ru, Rh and Ir, derived from measurements, the mean absolute error was 0.33 eV (29% of the mean size) in rev-vdW-DF2, 0.49 (43%) in r²SCAN+rVV10, 0.33 (29%) in optB88-vdW and 0.29 (25%) in RPBE. In rev-vdW-DF2, all of them were too strong. RPBE's error is mostly that of NH₃ and two alkanes, which it binds too weakly or not at all. In rev-vdW-DF2, 7 differences between them of over 0.2 eV (0.61 on average) were 25% off, and 100% had the right sign. So rev-vdW-DF2 missed our pass mark (0.2 eV and 25%, with differences under 50% off and 85% right in sign). Trends between faces are barely tested. No measured case had a halogen, a precursor or a large ligand, or was on Mo or a compound.", "A random 75 early fragments were searched again, about three times as hard and from another seed. In rev-vdW-DF2 that found a state over 0.1 eV lower (3% of a mean formation energy) in 6 of them, by at most 0.8 eV. The larger ones among them had had about 50 to 65 starts on PET-MAD, where later ones have 112."], "first_starts_that_became_something_else_on_PET-MAD": {"SiHCl2* + H*": 1}, "adsorption_energy_eV": {"reaction": "SiH2Cl2(g) → SiH2Cl2*", "rev-vdW-DF2": -0.4, "r²SCAN+rVV10": -0.42, "optB88-vdW": -0.49, "RPBE": 0.21, "range": "0.70 eV, 184% of their mean size (0.09 eV without RPBE)", "signs": "differ, but only by RPBE's"}, "formation_energy_eV": {"reaction": "2 HCl(g) + SiH4(g) → SiH2Cl2* + 2 H2(g)", "rev-vdW-DF2": -1.99, "r²SCAN+rVV10": -2.08, "optB88-vdW": -2.13, "RPBE": -1.22, "range": "0.91 eV, 49% of their mean size (0.14 eV without RPBE)", "signs": "agree"}, "desorption": {"about": "Whole, by detailed balance with an ideal gas, assuming that every collision sticks with no barrier, on 15 sites a nm². It may react sooner. The adsorbate's atoms vibrate harmonically on a rigid slab, with imaginary modes and those under 50 cm⁻¹ raised to that, which understates the entropy of what is loosely bound.", "°C": [200, 300, 400], "rev-vdW-DF2_zero_point_change_on_adsorbing_eV": 0.01, "free_energy_of_adsorption_at_10_Pa_eV": {"rev-vdW-DF2": [0.76, 0.98, 1.21], "r²SCAN+rVV10": [0.74, 0.96, 1.19], "optB88-vdW": [0.67, 0.9, 1.12]}, "log10_rate_constant_per_s": {"rev-vdW-DF2": [12.0, 12.5, 12.9], "r²SCAN+rVV10": [11.8, 12.3, 12.7], "optB88-vdW": [11.0, 11.7, 12.2], "range": [1.0, 0.8, 0.7]}, "unbound_at_this_structure_or_too_weakly_bound_for_a_rate_in": ["RPBE"]}, "in_rev-vdW-DF2": {"bonded": "no bond to the slab", "bonds_to_the_slab_Å": "none, and the nearest contact is 3.05 Å", "own_bonds_Å": {"Cl1–Si2": 2.06, "Si2–H3": 1.48, "Si2–H4": 1.48, "Si2–Cl5": 2.06}, "bader_charge_e": -0.04, "bader_charges_e": {"Cl1": -0.75, "Si2": 2.74, "H3": -0.64, "H4": -0.63, "Cl5": -0.76}, "work_function_eV": {"clean": 4.92, "with_it": 4.6}, "largest_move_of_a_slab_atom_Å": 0.02, "wavenumbers_cm-1": "15 24 29 47 48 78 178 493 542 564 679 826 901 2184 2213", "structure_Å": "Cl1 0.00 0.00 2.97; Si2 -1.23 1.57 3.51; H3 -2.52 1.42 2.80; H4 -1.34 1.57 4.99; Cl5 -0.35 3.34 2.94"}, "run_times": ["a search for a fragment's poses with the learned potential PET-MAD (95 atoms): 630 s on 16 vCPUs (AMD EPYC).", "relaxations with a learned potential, and not DFT (95 atoms): 17 s on one shared H100.", "rev-vdW-DF2 relaxation of a slab, 6 runs (90 to 95 atoms): 40 to 477 s each on 16 vCPUs (AMD EPYC).", "rev-vdW-DF2 single point on a slab, with a search for lower electronic states, 3 runs (90 to 95 atoms): 25 to 435 s each on 16 vCPUs (AMD EPYC).", "r²SCAN+rVV10 single point on a slab, with a search for lower electronic states, 2 runs (90 to 95 atoms): 171 to 235 s each on 16 vCPUs (AMD EPYC).", "optB88-vdW single point on a slab, with a search for lower electronic states, 2 runs (90 to 95 atoms): 38 to 79 s each on 16 vCPUs (AMD EPYC).", "RPBE single point on a slab, with a search for lower electronic states, 2 runs (90 to 95 atoms): 40 to 54 s each on 16 vCPUs (AMD EPYC).", "rev-vdW-DF2 force constants of an adsorbate by finite differences in the DFT code (95 atoms): 608 s on 16 vCPUs (AMD EPYC)."]}